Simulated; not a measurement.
{"formula": "YHfRh2", "space_group": "P4/mmm", "property": "orbital make-up of the electronic states", "method": {"name": "r²SCAN, with Löwdin's projections of the states", "program": "our DFT code", "known_error": "In our tests on 61 crystals, our DFT code and VASP agreed within 0.05 eV on a centre and 1 point on a share nine times in ten, but another choice of orbitals often changes a share by 10 to 60% of itself, and typically moves a centre by 0.1 eV, or by 0.3 for an early metal's d and 0.7 for a metal's p."}, "notes": ["Our DFT code projects the states on free atoms' orbitals, made orthogonal by Löwdin's method, and our own script averages over energy, so counts and shares are approximate.", "A shell's centre is the mean energy of the middle 80% of its filled states, over all its element's atoms, and its marks are the means around their 10% and 90% points. Its count includes its share of the bonds, so a formally empty shell has one too.", "Energies are from the Fermi level, and states are counted down to −12 eV, or −17 for Y 4d and Hf 5d. A shell may have gaps between its marks, so its centre is a mean and needn't be a level. Weight in a distant band can pull a mark far out, and the centre too.", "Densities of states are of both spins, and are converged to about 5%, except beside narrow peaks and in dips. Those at the Fermi level are averaged over about 0.1 eV, so beside a steep edge they take in its tail.", "The rest of the states lies in shells that aren't named, such as most elements' outer s, or in no orbital, as between the atoms. Most metals' empty p shells aren't projected on, so their neighbours' counts and shares take in part of that weight.", "The d shell of Y is wide enough to take in part of the neighbours' states, so its weight in the filled states and at the Fermi level can be too high.", "These states are calculated without spin–orbit coupling, which would split Hf 5d."], "structure": {"cell": {"a": 3.266, "c": 6.991}, "sites": [["Y", "1a", 0, 0, 0], ["Hf", "1b", 0, 0, 0.5], ["Rh", "2h", 0.5, 0.5, 0.2795]], "relaxed_in": "r²SCAN", "starting_structure": "a calculated one from the Alexandria database"}, "values": {"filled_shells": {"Y 4d": {"electrons_per_atom": 2.0, "centre_eV": -2.64, "lower_mark_eV": -4.4, "upper_mark_eV": -0.6}, "Hf 5d": {"electrons_per_atom": 2.8, "centre_eV": -3.32, "lower_mark_eV": -4.7, "upper_mark_eV": -0.9}, "Rh 4d": {"electrons_per_atom": 8.4, "centre_eV": -3.02, "lower_mark_eV": -4.3, "upper_mark_eV": -1.7}}, "states_at_the_fermi_level_per_eV_per_atom": 0.65, "mean_states_per_eV_per_atom_in_ranges_from_the_fermi_level": {"−1.5 to 0 eV": 0.42, "−0.3 to 0 eV": 0.5, "0 to 0.3 eV": 0.76, "0 to 1.5 eV": 0.87}, "shares_at_the_fermi_level_percent": {"Rh 4d": 40, "Hf 5d": 22, "Y 4d": 22, "the rest": 16}, "states_at_the_fermi_level_per_eV_per_atom_of_its_element": {"Y 4d": 0.57, "Hf 5d": 0.58, "Rh 4d": 0.52}}, "ground_state": {"method": "r²SCAN", "program": "our DFT code", "energy_above_hull_meV_per_atom": 4, "magnetic_order": "none"}, "notes_on_the_results": {"notes": ["Within 1.5 eV of the Fermi level the density of states, per eV and atom and averaged over about 0.1 eV, is highest (1.13) at the upper end of that range. Within 1.5 eV of the Fermi level it is lowest (0.33) at −0.80 eV."]}, "run_times": {"this_property": ["Our DFT code, r²SCAN single point with density of states (4 atoms, 605 k-points, 4,000-point k-mesh for the density of states): 22 s on 4 vCPUs (AMD EPYC)."]}}